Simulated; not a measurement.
{"formula": "SnGeTe2", "space_group": "Pnma", "property": "dielectric response", "method": {"name": "r²SCAN perturbation theory for the field, and r²SCAN+rVV10 finite displacements for the vibrations, at 0 K", "program": "dft", "known_error": "In our tests against measurements, in r²SCAN, electronic permittivities of main-group and closed-shell compounds were typically 4% too high (65 crystals)."}, "notes": ["The indices and the reflectance, at normal incidence, hold well below the gap and above the vibrations, and the polarisability is by Clausius and Mossotti's relation. A single permittivity is a mean over directions, and the single index and the reflectance follow from the mean electronic permittivity. The principal indices are listed lowest first, and the birefringence is their spread.", "Tensors have x along a and y in the plane of a and b, and a Born tensor is that of the atom at its site's listed position, with a row for each direction of the field. An element's sites are numbered in the structure's order.", "The listed frequencies are harmonic, at Γ and transverse, with each degenerate set given once, and a negative one is imaginary. Stability away from Γ wasn't calculated.", "The values leave out spin–orbit coupling."], "caution": "Some of these results are doubtful; see the notes after them.", "values": {"static_permittivity": null, "electronic_permittivity": 14.9, "ionic_permittivity": null, "refractive_index": 3.86, "principal_refractive_indices": [3.592, 3.774, 4.2], "birefringence": 0.608, "reflectance_below_the_gap": 0.347, "electronic_polarisability_Å3_per_formula_unit": 26.4, "static_permittivity_tensor": null, "electronic_permittivity_tensor": [[17.6, 0, 0], [0, 14.2, 0], [0, 0, 12.9]], "born_charges_e": [{"site": "Sn", "mean": 3.08, "tensor": [[4.43, 0, -0.44], [0, 3.34, 0], [-0.28, 0, 1.48]]}, {"site": "Ge", "mean": 1.9, "tensor": [[2.37, 0, 0.33], [0, 1.93, 0], [-0.11, 0, 1.4]]}, {"site": "Te1", "mean": -2.51, "tensor": [[-3.59, 0, 0.63], [0, -2.69, 0], [0.31, 0, -1.25]]}, {"site": "Te2", "mean": -2.47, "tensor": [[-3.21, 0, -0.52], [0, -2.58, 0], [-0.44, 0, -1.63]]}], "infrared_active_frequencies_cm-1": [-10, 29, 36, 44, 58, 68, 69, 115, 116, 117, 143, 143, 147, 151, 153, 179, 180], "permittivity_that_each_adds": null, "other_optical_frequencies_cm-1": [-15, 23, 24, 30, 31, 35, 36, 40, 43, 44, 55, 56, 75, 76, 114, 116, 116, 119, 122, 146, 147, 147, 147, 149, 152, 152, 182, 186], "highest_polar_longitudinal_frequency_cm-1": 183}, "structure": {"cell": {"a": 6.444, "b": 4.175, "c": 19.996}, "sites": [["Sn", "4c", 0.156, 0.25, 0.057], ["Ge", "4c", 0.3279, 0.25, 0.8365], ["Te", "4c", 0.1172, 0.25, 0.4266], ["Te", "4c", 0.3943, 0.25, 0.6592]], "relaxed_in": "r²SCAN+rVV10", "starting_structure": "a calculated one from the Alexandria database"}, "ground_state": {"method": "r²SCAN+rVV10", "program": "dft", "energy_above_hull_meV_per_atom": 109, "magnetic_order": "none"}, "notes_on_the_results": {"notes": ["Light that passes straight through the layers has indices of 3.774 and 4.200, which differ by 0.427. The least direct gap is only 0.73 eV in r²SCAN+rVV10, whose gaps are usually too narrow, so the electronic permittivity and the figures that grow with it may be too large. In our tests r²SCAN's ε∞ was 7% above measurement in GaAs, but 29% in Cu₂O, whose band edge has d states.", "The static permittivity is too unsure to count as a result. A polar vibration, at 10i cm⁻¹, is too near zero to tell whether the crystal would distort, since for such a vibration a real frequency under 20 cm⁻¹ can't be told from an imaginary one. From the electrons and the real vibrations alone, the static permittivity would be 32.3 along a, 23.2 along b and 14.1 along c, with a mean of 23.2.", "The lowest optical vibration's kinetic energy is 59% Te, 23% Sn and 17% Ge, and the highest one's 65% Ge and 35% Te.", "By site, the lowest vibration's kinetic energy is 32% Te1, 28% Te2, 23% Sn and 17% Ge.", "With so narrow a gap the electronic permittivity can be far off.", "The structure's symmetry forbids piezoelectricity.", "The remaining notes are on the crystal's structure and ground state.", "Another structure of this formula, one from Alexandria in space group R-3m, lies 73 meV per atom below the crystal.", "In r²SCAN+rVV10, a gap as narrow as this crystal's is often half the real one, or less."]}, "run_times": {"this_property": ["r²SCAN+rVV10 finite-difference Γ-point phonons with their ground state, 2 runs (16 atoms): 7.0 min (80 k-points) and 8.5 min (280 k-points) on 16 vCPUs.", "r²SCAN DFPT permittivity and Born charges with their ground state (16 atoms, 80 k-points, 198-point k-mesh for the density and further k-points of its own for the field's response): 3.0 min on 16 vCPUs (AMD EPYC).", "Together these used 4.9 vCPU-hours."]}}